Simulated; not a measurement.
{"formula": "BaIn2Te4", "space_group": "I4/m", "property": "spin–orbit splittings at the band edges", "method": {"name": "r²SCAN with spin–orbit coupling", "program": "dft", "known_error": "In our tests on 11 semiconductors with no atom heavier than tellurium, r²SCAN's split-off energies were typically 5% under the measured ones (in Carrier and Wei, arXiv:cond-mat/0403409), while its gaps are usually too narrow, and its spin splittings have had only one test against measurement (Sakano et al., arXiv:1205.3005)."}, "notes": ["The bands, and so the gap, were made self-consistent with spin–orbit coupling, with no atom moved.", "The crystal has an inversion, which with time reversal keeps every level twofold, so no band's spins are split.", "Coordinates of k are in the reciprocal axes of the conventional cell.", "The remaining notes are on the crystal's structure and ground state.", "The gap in r²SCAN+rVV10 is typically 20 to 30% too narrow, by our tests.", "With spin–orbit coupling a gap in r²SCAN+rVV10 is usually too narrow, so it needn't be nearer the real one than the gap without."], "values": {"r²SCAN_gap_without_the_coupling_eV": 1.24, "r²SCAN_gap_with_the_coupling_eV": 1.04, "valence_top_at": "Γ", "conduction_bottom_at": "zone-boundary point k = (1, 0, 0)", "valence_spin_splitting_meV": 0, "valence_spin_splitting_coefficient_α_eV_Å": 0, "conduction_spin_splitting_meV": 0, "conduction_spin_splitting_coefficient_α_eV_Å": 0}, "structure": {"cell": {"a": 8.726, "c": 6.925}, "sites": [["Ba", "2a", 0, 0, 0], ["In", "4d", 0, 0.5, 0.25], ["Te", "8h", 0.2042, 0.3481, 0]], "relaxed_in": "r²SCAN+rVV10", "starting_structure": "a calculated one from the Alexandria database"}, "ground_state": {"method": "r²SCAN+rVV10", "program": "dft", "energy_above_hull_meV_per_atom": 89, "magnetic_order": "none"}, "notes_on_the_results": {"notes": ["Without the coupling, the valence edge at Γ has three levels within 208 meV. With it, the second pair of levels there lies 148 meV lower than the first, and the third 943 meV lower. The closest fit to one threefold level has a split-off energy of 854 meV. That doesn't count as a value, since without the coupling another level lies 672 meV lower, and the coupling here may be strong enough to mingle the two.", "Without the coupling, the conduction edge isn't a threefold level that lies clear of the other bands, so it gets no split-off energy.", "The remaining notes are on the crystal's structure and ground state.", "The crystal lies 89 meV per atom above another structure of this formula, one from the Materials Project in space group Cccm."]}, "run_times": {"this_property": ["r²SCAN single point, 2 runs (7 atoms): 7 s (32 k-points) and 13 s (192 k-points) on 4 vCPUs (Intel Xeon).", "r²SCAN single point with band energies, 2 runs (7 atoms, 32 k-points): 10 s (bands at 6 k-points) and 22 s (bands at 43 k-points) on 4 vCPUs (Intel Xeon).", "r²SCAN+SOC single point with band energies (7 atoms, 32 k-points, with a search for the band edges over many further k-points): 8 s on 16 vCPUs (Intel Xeon).", "Together these used 5.6 vCPU-minutes."]}}